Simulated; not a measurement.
{"formula": "AgGa3As2Se2", "space_group": "P-4m2", "property": "Seebeck coefficient against doping and temperature", "of": {"carriers": "electrons"}, "method": {"name": "Boltzmann equation at a constant relaxation time, on r²SCAN's bands with spin–orbit coupling", "program": "The DFT code and BoltzTraP2 26.3.1", "known_error": "In our tests on 18 doped crystals with gaps under 1 eV in r²SCAN, it missed 76 measured coefficients by 24 μV/K in the median, and nine in ten by under 100. Our checks add no k-points between the lines that a note describes, so a value can occasionally be off by several times what they show, above all where many bands cross near an edge, as in a supercell."}, "notes": ["The undoped values hang on the gap, and the coefficient above all on the assumption that electrons and holes have the same relaxation time. At 300 K they hold only for a perfect crystal, since a real one's defects can outnumber so few carriers.", "Each mass is that of one parabolic band with as many electrons and the same conductivity or Seebeck coefficient. Those are of the electrons alone, and count the undoped crystal's own among them.", "The values without an axis are for grains of all orientations side by side.", "While one sign of carrier conducts, the coefficient depends on how the relaxation time changes with energy, and not on its length. The second set of values has scattering in proportion to the density of states, which in doped crystals missed measurements by more, nearly always falling short, and sometimes had the wrong sign.", "Doping only moves the Fermi level in the static crystal's bands, which is crude at 10²¹ per cm³. Phonon drag and polarons are left out, and whether the crystal can be so doped or so heated isn't calculated.", "The remaining notes are on the crystal's structure and ground state.", "r²SCAN puts Cu's and Ag's filled d levels too high, so such a compound's gap is typically 0.6 to 1.1 eV too narrow, and can close."], "caution": "Some of these results are doubtful; see the notes after them.", "values": {"net_doping_per_cm3": [1e+18, 1e+19, 1e+20, 1e+21], "seebeck_coefficient_microvolt_per_K": {"300 K": [-159, -52, null, null], "600 K": [-242, -102, null, null], "900 K": [-198, -150, null, null]}, "seebeck_coefficient_with_scattering_by_density_of_states_microvolt_per_K": {"300 K": [-106, -15, null, null], "600 K": [-179, -40, null, null], "900 K": [-168, -70, null, null]}, "seebeck_coefficient_by_axis_microvolt_per_K": {"a": {"300 K": [-158, -51, null, null], "600 K": [-240, -101, null, null], "900 K": [-190, -148, null, null]}, "c": {"300 K": [-164, -55, null, null], "600 K": [-249, -107, null, null], "900 K": [-225, -156, null, null]}}, "conductivity_over_relaxation_time_1e18_per_ohm_m_s": {"300 K": [0.37, 2.7, null, null], "600 K": [0.33, 2.5, null, null], "900 K": [0.65, 2.3, null, null]}, "conductivity_over_relaxation_time_by_axis_1e18_per_ohm_m_s": {"a": {"300 K": [0.43, 3.0, null, null], "600 K": [0.38, 2.8, null, null], "900 K": [0.74, 2.6, null, null]}, "c": {"300 K": [0.26, 2.0, null, null], "600 K": [0.24, 1.9, null, null], "900 K": [0.47, 1.7, null, null]}}, "undoped_seebeck_coefficient_microvolt_per_K": {"300 K": -538, "600 K": -272, "900 K": -185}, "undoped_seebeck_coefficient_with_scattering_by_density_of_states_microvolt_per_K": {"300 K": -651, "600 K": -301, "900 K": -187}, "undoped_seebeck_coefficient_by_axis_microvolt_per_K": {"a": {"300 K": -537, "600 K": -265, "900 K": -173}, "c": {"300 K": -543, "600 K": -296, "900 K": -225}}, "undoped_conductivity_over_relaxation_time_1e18_per_ohm_m_s": {"300 K": 0.00052, "600 K": 0.081, "900 K": 0.53}, "undoped_conductivity_over_relaxation_time_by_axis_1e18_per_ohm_m_s": {"a": {"300 K": 0.00061, "600 K": 0.093, "900 K": 0.61}, "c": {"300 K": 0.00036, "600 K": 0.057, "900 K": 0.38}}, "undoped_carriers_of_each_sign_per_cm3": {"300 K": 1200000000000000.0, "600 K": 2.3e+17, "900 K": 1.8e+18}, "fermi_level_above_the_conduction_band_bottom_eV": {"300 K": [0.04, 0.2, null, null], "600 K": [0.0, 0.18, null, null], "900 K": [0.0, 0.15, null, null]}, "conductivity_mass_in_electron_masses": {"300 K": [0.076, 0.11, null, null], "600 K": [0.089, 0.11, null, null], "900 K": [0.11, 0.13, null, null]}, "seebeck_mass_in_electron_masses": {"300 K": [0.067, 0.082, null, null], "600 K": [0.073, 0.086, null, null], "900 K": [0.086, 0.098, null, null]}, "highest_power_factor_over_relaxation_time_1e10_W_per_m_K2_s": {"300 K": 0.96, "600 K": 4.2, "900 K": 12}, "doping_at_that_power_factor_per_cm3": {"300 K": 2e+18, "600 K": 7e+19, "900 K": 9e+19}, "seebeck_coefficient_at_that_power_factor_microvolt_per_K": {"300 K": -132, "600 K": -62, "900 K": -100}, "with_a_coefficient_of_at_least_100_microvolt_per_K": {"highest_power_factor_over_relaxation_time_1e10_W_per_m_K2_s": {"600 K": 2.7}, "doping_at_that_power_factor_per_cm3": {"600 K": 6e+18}, "seebeck_coefficient_at_that_power_factor_microvolt_per_K": {"600 K": -127}}, "gap_of_these_bands_eV": 0.38}, "structure": {"cell": {"a": 3.992, "c": 11.979}, "sites": [["Ag", "1a", 0, 0, 0], ["Ga", "1d", 0, 0, 0.5], ["Ga", "2f", 0.5, 0.5, 0.2637], ["As", "2g", 0, 0.5, 0.3815], ["Se", "2g", 0, 0.5, 0.855]], "relaxed_in": "r²SCAN", "starting_structure": "a calculated one, made by putting other elements into a structure from the Materials Project or the Crystallography Open Database and relaxing it with the learned potential PET-OMat"}, "ground_state": {"method": "r²SCAN", "program": "dft", "energy_above_hull_meV_per_atom": 16, "magnetic_order": "none"}, "notes_on_the_results": {"notes": ["The undoped crystal's own electrons and holes change the coefficient by 10 μV/K or more up to 10¹⁸ per cm³ at 900 K, and the second set's often at heavier doping and lower temperature too. Those values hang on the gap, and on giving electrons and holes the same relaxation time. r²SCAN usually makes a gap too narrow. HSE06 gives these bands a gap of 0.87 eV.", "The bands have a gap of 0.38 eV, against a gap of 0.45 eV without spin–orbit coupling.", "Within 0.3 eV of their bottom, the conduction bands have minima at Γ (one valley).", "The sums count the calculated bands' states within 1.2 eV of the band edges, with BoltzTraP2's limit on the Fermi function's argument (fd._FD_XMAX) set to 60. For the second set, our script finds the mean squared velocity at each energy in bins of 0.005 meV, on up to eight randomly shifted k-meshes.", "BoltzTraP2 interpolated the bands from 608 k-points that symmetry leaves distinct, and misses further points near the edges by about 1 meV. The crystal's lattice planes lie up to 12.0 Å apart, so each k-point near a band edge was put on a line of 16 across the zone, at right angles to those planes. As a check, the sums were repeated with lines of half as many, and with a Fourier series that is smoother from one line to the next, each time with other random shifts. That changes the given tables of Seebeck coefficients and conductivities by 1% or less, with a coefficient's size taken as at least 86 μV/K and at most 500.", "A null Seebeck coefficient at one doping is where the Fermi level would lie over 0.5 eV beyond the gap, which wasn't calculated.", "The highest power factor is sought among the dopings of 10¹⁷ to 10²¹ per cm³ that give the coefficient the carriers' own sign, and leave the Fermi level within 0.5 eV of the gap. At 600 and 900 K it is still rising at one of those limits. At 600 K its coefficient is under 100 μV/K in size, so the carriers' own conduction of heat would leave a poor thermoelectric."]}, "run_times": {"this_property": ["r²SCAN+SOC single point with band energies, 4 runs (8 atoms, 100 k-points): from 20 s (bands at 24 k-points) to 43 s (bands at 71 k-points) on 16 vCPUs (AMD EPYC), summing to 2.1 min.", "r²SCAN+SOC single point with band energies, 2 runs (8 atoms, 100 k-points, bands at 215 k-points): 5.6 to 6.9 min each on 4 vCPUs (Intel Xeon).", "BoltzTraP2, band interpolation and Boltzmann transport, 3 runs (8 atoms, 12 bands): from 17 s to 37 s (both of those: 608 irreducible k-points) on 4 vCPUs, summing to 82 s.", "BoltzTraP2, band interpolation and search for valleys (8 atoms, 12 bands, 184 irreducible k-points): 9 s on 4 vCPUs (Intel Xeon).", "Together these used 90 vCPU-minutes."]}}